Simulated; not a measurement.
{"formula": "Ba8Au2P", "space_group": "C2/m", "property": "magnetic moments under pressure", "method": {"name": "r²SCAN, from cells of slightly less and more volume with the shape and atoms relaxed, at 0 K", "program": "dft", "known_error": "In our tests of r²SCAN on three strongly magnetic metals, the net moment's fall with pressure was within 12% of the measured one in two of them, but three times too small in YFe₂, and in 29 crystals whose d ln m/d ln V was 1 or more, another meta-GGA found no magnetic order in half, and typically differed by a factor of two in the rest."}, "notes": ["The values leave out spin–orbit coupling."], "caution": "The crystal's structure or ground state is in some doubt; see the notes after the results.", "values": {"log_moment_slope_with_log_volume": 0.73, "hydrostatic_bulk_modulus_GPa": 16.2}, "structure": {"cell": {"a": 13.951, "b": 10.352, "c": 8.027, "beta": 107.23}, "sites": [["Ba", "4i", 0.1428, 0, 0.7666], ["Ba", "4i", 0.4287, 0, 0.2441], ["Ba", "8j", 0.1402, 0.2035, 0.2565], ["Au", "4i", 0.312, 0, 0.5387], ["P", "2a", 0, 0, 0]], "relaxed_in": "r²SCAN", "starting_structure": "a calculated one from the Alexandria database"}, "ground_state": {"method": "r²SCAN", "program": "dft", "energy_above_hull_meV_per_atom": 54, "magnetic_order": "ferromagnetic", "kind_of_order_is_decided_in_this_method": false}, "notes_on_the_results": {"notes": ["With 2% less and more volume (steps of 0.02 in ln V), and the shape and atoms relaxed, in the same magnetic order, the pressure changes by +0.34 and −0.31 GPa, which is a bulk modulus of 16.2 GPa. Each 1% of volume changes a by 0.27%, b by 0.37% and c by 0.34%, and the angles too.", "The integral of the spin density's size, which is 0.25 μB per atom, changes by −1.45% when squeezed and by +1.46% when stretched, so d ln m/d ln V is 0.73. The net moment changes by −0.034 and +0.022 μB per formula unit.", "The remaining notes are on the crystal's structure and ground state.", "The magnetic order is undecided, since the lowest states are too close to rank with confidence. DFT often gives a metal weak moments that the real one lacks, so this one's may not be real."]}, "run_times": {"this_property": ["r²SCAN relaxation in a fixed cell, 7 runs (11 atoms, 175 k-points, spin-polarised): from 1.8 min (3 steps) to 7.8 min (4 steps) on 16 vCPUs, summing to 24 min."]}}